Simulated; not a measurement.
{"formula": "YAsO4", "space_group": "I4_1/amd", "property": "point defect", "of": {"defect": "Co on Y's site"}, "method": {"name": "r²SCAN supercell at one k-point, searched from several starting structures in PBEsol, corrected for its size, and set against HSE06's band edges", "program": "VASP 6.6.1, with our DFT code for the band edges and the permittivity, and pydefect 0.10.1 for the correction", "known_error": "Twenty-nine levels of Ti to Cu, nearly all in tetrahedral semiconductors, were 0.2 eV from measured ones on average, but both in gaps of over 3.5 eV were 0.8 too high; formation energies were 0.5 eV off for Schottky and Frenkel pairs, nearly all in halides, and a like calculation of neutral oxygen vacancies was 0.8 eV off."}, "notes": ["Charges from +4 to −4 were calculated, in a supercell of 48 atoms whose images lie 9.5 Å apart. There, at one mean-value k-point, away from Γ, VASP relaxed 49 defect structures with PBEsol, and then, with r²SCAN, the best at each charge that the defect held. A relaxation stops, often at its first step in the second functional, once it is predicted to gain under 4 meV more in the first or 8 meV in the second, and that gain is counted. One that runs out of steps may have up to 50 meV left. The size correction (after Kumagai and Oba) uses a static permittivity of 8.9 to 10.2 by axis.", "An electron that might trap itself beside it wasn't sought. Only the nearest neighbours are listed, so longer bonds may be left out.", "The remaining notes are on the crystal's structure and ground state.", "The gap in r²SCAN is typically 20 to 30% too narrow, by our tests."], "caution": "Some of these results are doubtful; see the notes after them.", "structure": {"origin_choice": 2, "cell": {"a": 7.067, "c": 6.297}, "sites": [["Y", "4a", 0, 0.75, 0.125], ["As", "4b", 0, 0.25, 0.375], ["O", "16h", 0, 0.0686, 0.2008]], "relaxed_in": "r²SCAN", "starting_structure": "a calculated one from the Materials Project"}, "values": {"stable_charges": null, "transition_levels": null, "formation_energy_with_fermi_level_at_valence_band_top_eV": null, "formation_energy_with_fermi_level_in_mid_gap_eV": null}, "ground_state": {"method": "r²SCAN", "program": "our DFT code", "energy_above_hull_meV_per_atom": 0, "magnetic_order": "none"}, "notes_on_the_results": {"notes": ["The band edges are HSE06's, by our DFT code, 6.1 eV apart. Aligned by the mean electrostatic potential, HSE06's valence-band top lies 0.83 eV below r²SCAN's, and its conduction-band bottom 0.43 eV above r²SCAN's, whose gap is 4.85 eV with the supercell's settings. Unless it is said below, a deep level stays put while those edges move, so its depth changes by that edge's shift.", "The defect's levels aren't settled, since at a charge of +4 the whole cell rearranged. Started from the same rearrangement, the perfect supercell gains nothing that matters in PBEsol, so the rearrangement is the defect's own, and reaches too far for this cell.", "The study goes on without counting those runs of the defect, so none of the numbers below is settled. That leaves no calculated state at a charge of +4, though one there may be stable. It may lie far lower, so any formation energy below may be far too high, and any charge beyond those that were calculated is a guess. As the Fermi level rises through the gap, the defect's charge goes from +1 to 0, then −1, then −3, then −4. (+1/0) lies 0.88 eV above the valence-band top and 5.23 eV below the conduction-band bottom. (0/−1) lies 2.14 eV above the valence-band top and 3.98 eV below the conduction-band bottom. (−1/−3) lies 5.44 eV above the valence-band top and 0.67 eV below the conduction-band bottom. It takes more than one electron at once (negative U), and there the charge −2 lies 0.29 eV higher. (−3/−4) lies 5.69 eV above the valence-band top and 0.42 eV below the conduction-band bottom.", "At a charge of 0, with four unpaired electrons and 79% of the atoms' spin on one Co, it has 5 O at 1.97 to 2.13 Å, where Y had 8 O at 2.30 to 2.42 Å (of which 3 O are now 2.59 to 3.00 Å away), and lies 0.5 Å off the site. At a charge of −1, with three unpaired electrons and 93% of the atoms' spin on one Co, it has 6 O at 2.09 to 2.48 Å, where Y had 8 O at 2.30 to 2.42 Å (of which 2 O are now 2.97 Å away), and lies 0.4 Å off the site. At a charge of +1, with five unpaired electrons and 65% of the atoms' spin on one Co, it has 8 O at 2.10 to 2.38 Å, where Y had 8 O at 2.30 to 2.42 Å. At a charge of −3, with three unpaired electrons and 89% of the atoms' spin on one Co, it has 5 O at 1.85 to 2.20 Å, where Y had 8 O at 2.30 to 2.42 Å (of which 3 O are now 2.77 to 3.07 Å away), and lies 0.6 Å off the site. At a charge of −4, with four unpaired electrons and 74% of the atoms' spin on one Co, it has 6 O at 1.76 to 2.45 Å, where Y had 8 O at 2.30 to 2.42 Å (of which 2 O are now 2.90 to 3.50 Å away), and lies 0.5 Å off the site, and 2 O atoms have moved 0.8 to 1.0 Å off their sites.", "Formation energy, not settled: 1.54 eV with the Fermi level in mid-gap (1.58 eV at the valence-band top and −3.28 eV at the conduction-band bottom), under the conditions of growth that favour the defect most, with chemical potentials, counted from the elements at 0 K, of −1.72 eV for Co and −9.58 eV for Y, in equilibrium with O₂ gas at 1000 K and 1 bar, solid Co₃O₄ from the Materials Project and solid CoAs₂O₆ from the Materials Project. Where the energy is below zero, the defect would form until it had moved the Fermi level.", "At a charge of 0 the defect can capture an electron from the conduction-band bottom, which frees 3.98 eV. Its luminescence isn't settled, since its levels aren't, so these numbers are only for information. The atoms then move, by 1.6 amu^½ Å in mass-weighted distance, and give 0.77 eV to phonons, so the emission peaks at 3.21 eV. Of that relaxation, 0.40 eV is the correction for the cell's size, mostly for the ions' polarisation beyond it. The motion and its forces are only those within the cell. By the forces that set off that motion, the phonons' mean energy is 73 meV, and so the Huang–Rhys factor is 10. That makes the band 0.56 eV wide at half its height in the cold, and 0.59 eV at 300 K. The two states' parabolas cross 3.3 eV up, which is the classical barrier to capture without light. Any error in HSE06's gap passes into these energies.", "At a charge of +4 at least one starting structure didn't settle, or rearranged the whole cell, and is left out. Where Co has a partly filled d or f shell, its levels are less sure, since r²SCAN misplaces such a shell.", "These further numbers aren't settled. A state at a charge of +4 isn't counted, since the whole cell rearranged. If it is counted, then by r²SCAN's own states, at +4, +3, +2, +1, 0, −1, −2, −3 and −4, (+4/+1) lies 0.63 eV above the valence-band top."]}, "run_times": {"this_property": ["Our DFT code, r²SCAN single point (12 atoms, 4×4×4 k-mesh): 3 s on 4 vCPUs (Intel Xeon 6975P-C).", "Our DFT code, HSE06 single point with band energies (12 atoms, 32 k-points, bands at 2 k-points): 23 s on 16 vCPUs (AMD EPYC).", "Our DFT code, r²SCAN single point with band energies (12 atoms, 5×5×5 k-mesh, bands at 4 k-points): 7 s on 4 vCPUs (AMD EPYC).", "Our DFT code, r²SCAN DFPT Γ-point phonons, permittivity and Born charges with their ground state (12 atoms, 4×4×4 k-mesh, further k-points of its own for the field's response): 17 s on 16 vCPUs (AMD EPYC).", "pydefect, finite-size charge corrections, 61 runs: 2 to 4 s each on 4 vCPUs, summing to 2.4 min.", "Its runs, timed or not, include those on the perfect crystal, and any on an element, but not those behind its hull of competing phases."]}}